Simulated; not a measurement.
{"reaction": "MoOBr4 + NH3 → MoOBr3(NH2) + HBr", "what": "Exchange of Br in tetrabromooxomolybdenum with NH3, in the gas", "ligands": {"NH2": "amido"}, "about": "Each species is calculated as one uncharged molecule in vacuum, in its lowest form found, whatever its form in a real solid, liquid or vapour. Molecules are chosen to fill series, and some have never been made.", "series": ["Exchange of X in Mo(O)X4 with NH3, in the gas", "Exchange of Br in MoOBr4 with a co-reactant, in the gas"], "method": {"program": "The DFT code, in Gaussian basis sets, with all electrons and scalar relativity (X2C).", "structures": "Shapes, conformers and spins were searched with the learned potential OrbMol-v2. The lowest few of each spin were then relaxed in PBE0-D3(BJ), which also gave the harmonic vibrations. That used x2c-TZVPPall on C and H, and the energies' basis on other atoms.", "energies": "Single points on those structures, each with a search for lower electronic states, in x2c-TZVPPall (quadruple zeta from K on) with added diffuse functions, and with no counterpoise correction. Open shells are unrestricted, and so is a singlet where that lowers it. Each species has the spin that is lowest in ωB97M-V, which is the main method. ωB97M(2) is a double hybrid.", "CCSD(T)": "On restricted Hartree–Fock orbitals, in x2c-TZVPPall, plus MP2's change on going to x2c-QZVPPall with added diffuse functions. Hf to Hg instead have cc-pwCVTZ-PP and cc-pwCVQZ-PP, with core potentials. The valence is correlated, with any shells just under it, and the rest is frozen. It isn't extrapolated to a complete basis.", "thermal_terms": "An ideal gas at 1 bar, of rigid rotors with PBE0-D3(BJ)'s unscaled harmonic vibrations. The entropy of modes under about 100 cm⁻¹ is damped by Grimme's formula. Only one conformer counts, so entropies and free energies of floppy molecules are rough. All the methods share these terms, and the spin–orbit shift.", "charges_and_bond_orders": "Intrinsic charges and spin populations come from the DFT code's own form of intrinsic atomic orbitals, and bond orders are Wiberg–Mayer indices in similar orbitals.", "spin_orbit_coupling": "Its shift is that of self-consistent two-component PBE0, in a triple-zeta basis with spin–orbit core potentials on heavy atoms. A light degenerate radical has its first-order lowering instead, and a free F, Cl or Br atom has its hydride's shift plus that lowering (an atom's from the DFT code's built-in PBE atom)."}, "check_against_measurements": "This reaction counts as unchecked, as the check had too few cases like it. On 30 measured exchange enthalpies (nearly all the mean, per ligand, of replacing all of a centre's halides, methyls or hydrides with HF or water), ωB97M-V is off by a mean of 5 kJ/mol (11%), and passes the marks that were set beforehand.", "check_of_the_search": "Of 139 random reactions that were searched again, with 2.5 times the effort and other random starts, 0 of 263 species and 2 of 32 saddles came out over 4 kJ/mol lower. The largest fall in a barrier was 41 kJ/mol (13%). The reaction enthalpies moved by a mean of 0.1 kJ/mol (0.04%). That leaves out 1 whose repeat hadn't ended.", "doubts": ["Some of these results are doubtful; see the notes after them."], "products_less_reactants": {"enthalpy_at_298_K_kJ_per_mol": {"ωB97M-V": 18.4, "PBE0-D3(BJ)": 31.6, "r²SCAN-D4": 34.8, "ωB97M(2)": 26.3, "CCSD(T)": 14.0}, "agreement": "The 5 values agree on its sign. They span 21 kJ/mol, or 113% of ωB97M-V's.", "its_parts_kJ_per_mol": {"ωB97M-V electronic energy": 27.8, "spin–orbit shift": 0.8, "PBE0-D3(BJ) zero-point energy": -8.8, "heating to 298 K": -1.3}, "PBE0-D3(BJ)_entropy_at_298_K_J_per_mol_K": 13, "ωB97M-V_Gibbs_energy_at_1_bar_kJ_per_mol": {"298 K": 15, "500 K": 11, "700 K": 7}, "D3(BJ)_dispersion's_part_of_PBE0's_value_kJ_per_mol": 1.6}, "barrier": {"path": "One step, in the reactant's spin, in which one molecule of the co-reactant binds to the centre, and passes a hydrogen to the leaving ligand's donor atom. No other mechanism was searched, and one may be faster. Any complex of the two reactants isn't calculated here. Where a Lewis acid meets a base such as NH3 or H2O, the barrier from their complex can be higher by 100 kJ/mol or more.", "search": "It's the lowest found in 16 tries with the learned potential OrbMol-v2, refined in ωB97M-V. It was followed downhill to both sides in ωB97M-V too.", "check_against_measurements": "This kind of step is unchecked, as the check had no such case. A check on 9 measured activation energies (of β-hydride elimination from alkyls of B, Al and Ga, and of the decay of SiH4, Si2H6 and GeH4) missed its marks, as only 5 gave a saddle in PBE0. With ωB97M-V added for such saddles, 9 of the same cases give one, and ωB97M-V is off by a mean of 10 kJ/mol (6.3%), and most on Si2H6, whose saddle lies under its products. Its changes between like molecules are 83% off, and too few are clear for a verdict.", "notes": ["PBE0-D3(BJ) gave no saddle here that could be followed down to both sides, so for this barrier the structures and vibrations of the saddle and the reactants are ωB97M-V's."], "from_the_separate_reactants_to_the_saddle_without_tunnelling": {"enthalpy_at_298_K_kJ_per_mol": {"ωB97M-V": 49.6, "PBE0-D3(BJ)": 29.8, "r²SCAN-D4": 22.9, "ωB97M(2)": 50.4, "CCSD(T)": 47.8}, "agreement": "The 5 values agree on its sign. They span 28 kJ/mol, or 55% of ωB97M-V's.", "its_parts_kJ_per_mol": {"ωB97M-V electronic energy": 56.5, "spin–orbit shift": -5.3, "ωB97M-V zero-point energy": 5.2, "heating to 298 K": -6.7}, "ωB97M-V_entropy_at_298_K_J_per_mol_K": -156, "ωB97M-V_Gibbs_energy_at_1_bar_kJ_per_mol": {"298 K": 96, "500 K": 129, "700 K": 161}, "D3(BJ)_dispersion's_part_of_PBE0's_value_kJ_per_mol": -11.3}, "saddle_in_ωB97M-V_with_PBE0's_charges_and_orders": {"imaginary_wavenumber_cm⁻¹": 72, "breaking": [{"bond": "N–H", "length_Å": 1.135, "order": 0.63}, {"bond": "Mo–Br", "length_Å": 3.853, "order": 0.27}], "forming": [{"bond": "Br–H", "length_Å": 1.877, "order": 0.28}, {"bond": "Mo–N", "length_Å": 2.157, "order": 0.53}], "moving_hydrogen's_intrinsic_charge_e": 0.27, "centre's_intrinsic_charge_e": 1.31, "atoms_Å": "Mo 0.000 0.000 0.000; O -1.556 -0.111 -0.428; Br 1.230 -1.560 -1.297; Br 0.605 1.931 -1.320; Br -2.285 2.454 1.898; Br -0.076 -1.369 1.992; N 0.511 1.431 1.531; H -0.500 1.893 1.756; H 1.118 2.187 1.234; H 0.856 1.036 2.399"}}, "rates": {"method": "Transition-state theory for this one path, with no tunnelling or recrossing, for a free precursor molecule in 100 Pa of the co-reactant. It's capped where the step or its reverse would outrun the collisions of hard spheres 5 Å across. Where the two bind by over about 90 kJ/mol, most of the precursor can be held as their complex, and reacts more slowly than this. It's the forward rate alone, in the high-pressure limit, so a small molecule at a reactor's pressure can be far slower, and a surface far faster. The rates aren't checked against measurements, and an error of 10 kJ/mol changes one 8-fold at 300 °C. The methods share their entropies, whose error can be tenfold too, and isn't in the spread.", "200 °C": {"log10_of_the_rate_per_s": {"ωB97M-V": -3.7, "PBE0-D3(BJ)": -1.5, "r²SCAN-D4": -0.8, "ωB97M(2)": -3.8, "CCSD(T)": -3.5}, "spread_across_methods_in_powers_of_ten": 3.0, "in_ωB97M-V": {"set_by": "the saddle", "ΔH_kJ_per_mol": 49, "log10_of_the_prefactor_of_exp(−ΔH/RT)_per_s": 1.7}}, "300 °C": {"log10_of_the_rate_per_s": {"ωB97M-V": -2.7, "PBE0-D3(BJ)": -0.9, "r²SCAN-D4": -0.3, "ωB97M(2)": -2.8, "CCSD(T)": -2.6}, "spread_across_methods_in_powers_of_ten": 2.5, "in_ωB97M-V": {"set_by": "the saddle", "ΔH_kJ_per_mol": 49, "log10_of_the_prefactor_of_exp(−ΔH/RT)_per_s": 1.7}}, "400 °C": {"log10_of_the_rate_per_s": {"ωB97M-V": -2.0, "PBE0-D3(BJ)": -0.5, "r²SCAN-D4": 0.1, "ωB97M(2)": -2.1, "CCSD(T)": -1.9}, "spread_across_methods_in_powers_of_ten": 2.1, "in_ωB97M-V": {"set_by": "the saddle", "ΔH_kJ_per_mol": 49, "log10_of_the_prefactor_of_exp(−ΔH/RT)_per_s": 1.8}}}, "species": [{"species": "MoOBr4", "name": "tetrabromooxomolybdenum", "formula": "Br4MoO", "spin": "singlet", "starts_relaxed": {"by the learned potential": 16, "by DFT, until clearly higher": 3}, "in_PBE0-D3(BJ)": {"bonds_to_the_centre": [{"ligand": "O", "count": 1, "distances_Å": {"Mo–O": 1.633}, "bond_order": 2.02, "relaxed_force_constant_N_per_m": 942, "ligand's_intrinsic_charge_e": -0.33}, {"ligand": "Br", "count": 4, "distances_Å": {"Mo–Br": 2.439}, "bond_order": 0.89, "relaxed_force_constant_N_per_m": 161, "ligand's_intrinsic_charge_e": -0.24}], "angles_degrees": {"Br–Mo–Br": [87, 152], "Br–Mo–O": [104]}, "centre's_charge_e": {"intrinsic": 1.3, "Bader": 2.18}, "dipole_moment_D": 0.3, "highest_filled_level_eV": -7.97, "orbital_gap_eV": 2.43, "zero_point_energy_kJ_per_mol": 18.4, "entropy_at_298_K_J_per_mol_K": 423, "strongest_harmonic_infrared_bands_[cm⁻¹,km/mol]": [[229, 10], [256, 1], [306, 281], [1089, 92]], "atoms_Å": "Mo 0.000 0.000 0.000; O -1.100 -0.859 -0.847; Br 2.135 -1.019 -0.592; Br 0.615 1.818 -1.506; Br -1.334 1.645 1.208; Br 0.180 -1.197 2.117"}}, {"species": "NH3", "name": "ammonia", "formula": "H3N", "smiles": "N", "spin": "singlet"}, {"species": "MoOBr3(NH2)", "name": "amidotribromooxomolybdenum", "formula": "H2Br3MoNO", "spin": "singlet", "starts_relaxed": {"by the learned potential": 24, "by DFT, until clearly higher": 5}, "in_PBE0-D3(BJ)": {"bonds_to_the_centre": [{"ligand": "O", "count": 1, "distances_Å": {"Mo–O": 1.639}, "bond_order": 2.0, "relaxed_force_constant_N_per_m": 911, "ligand's_intrinsic_charge_e": -0.37}, {"ligand": "Br", "count": 1, "distances_Å": {"Mo–Br": 2.525}, "bond_order": 0.71, "relaxed_force_constant_N_per_m": 120, "ligand's_intrinsic_charge_e": -0.39}, {"ligand": "Br", "count": 1, "distances_Å": {"Mo–Br": 2.456}, "bond_order": 0.85, "relaxed_force_constant_N_per_m": 164, "ligand's_intrinsic_charge_e": -0.29}, {"ligand": "Br", "count": 1, "distances_Å": {"Mo–Br": 2.425}, "bond_order": 0.85, "relaxed_force_constant_N_per_m": 164, "ligand's_intrinsic_charge_e": -0.29}, {"ligand": "NH2", "count": 1, "distances_Å": {"Mo–N": 1.911}, "bond_order": 1.18, "relaxed_force_constant_N_per_m": 360, "ligand's_intrinsic_charge_e": -0.06}], "angles_degrees": {"Br–Mo–Br": [81, 90, 133], "Br–Mo–N": [80, 96, 159], "Br–Mo–O": [100, 110, 118], "N–Mo–O": [98]}, "centre's_charge_e": {"intrinsic": 1.4, "Bader": 2.27}, "dipole_moment_D": 3.85, "highest_filled_level_eV": -7.53, "orbital_gap_eV": 3.19, "zero_point_energy_kJ_per_mol": 84.3, "entropy_at_298_K_J_per_mol_K": 430, "strongest_harmonic_infrared_bands_[cm⁻¹,km/mol]": [[297, 70], [644, 92], [663, 79], [1082, 134], [3542, 156]], "atoms_Å": "Mo 0.000 0.000 0.000; O -1.271 -0.864 -0.569; Br 2.215 -0.251 -1.187; Br -0.141 1.960 -1.474; Br -0.718 1.356 1.878; N 0.797 -1.379 1.057; H 0.302 -2.253 1.184; H 1.768 -1.451 1.329"}}, {"species": "HBr", "name": "hydrogen bromide", "formula": "HBr", "smiles": "Br", "spin": "singlet"}], "notes_on_the_results": {"doubts": ["The DFT code warned of the saddle in ωB97M-V (changed spin), so that method's value is less sure.", "The DFT code warned of the saddle in ωB97M(2) (changed spin), so that method's value is less sure.", "The DFT code warned of the saddle in r²SCAN-D4 (changed spin), so that method's value is less sure."]}, "run_times": ["search over shapes, conformers and spins, with the learned potential OrbMol-v2, 4 runs (2 to 8 atoms): 10 to 44 s each on 4 vCPUs (AMD EPYC).", "PBE0-D3(BJ) relaxations and vibrations, in the DFT code, 2 runs (6 to 8 atoms): 736 to 777 s each on 8 vCPUs (AMD EPYC).", "single points in four functionals, with PBE0's charges and bond orders, in the DFT code, 4 runs (6 to 10 atoms): 115 to 535 s each on 8 vCPUs (AMD EPYC).", "PBE0-D3(BJ) relaxations and vibrations, in the DFT code, 2 runs (2 to 4 atoms): 6 to 7 s each on 4 vCPUs (AMD EPYC).", "single points in four functionals, with PBE0's charges and bond orders, in the DFT code, 3 runs (2 to 4 atoms): 7 to 15 s each on 4 vCPUs (AMD EPYC).", "PBE0 single points without and with spin–orbit coupling, in the DFT code, 6 runs (2 to 8 atoms): 3 to 42 s each on 4 vCPUs (AMD EPYC).", "CCSD(T) in a triple-zeta basis, and MP2 in a quadruple-zeta one, in the DFT code, 4 runs (6 to 10 atoms): 140 to 533 s each on 16 vCPUs (AMD EPYC).", "CCSD(T) in a triple-zeta basis, and MP2 in a quadruple-zeta one, in the DFT code, 3 runs (2 to 4 atoms): 3 to 4 s each on 4 vCPUs (AMD EPYC).", "search for the saddle point, with the learned potential OrbMol-v2 (10 atoms): 130 s on 4 vCPUs (AMD EPYC).", "PBE0-D3(BJ) saddle search and vibrations, in the DFT code (10 atoms): 3,308 s on 8 vCPUs (AMD EPYC).", "ωB97M-V saddle search, relaxations and vibrations, in the DFT code (10 atoms): 1,922 s on 16 vCPUs (AMD EPYC).", "PBE0 single points without and with spin–orbit coupling, in the DFT code (10 atoms): 333 s on 8 vCPUs (AMD EPYC)."]}